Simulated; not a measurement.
{"formula": "Pb2ZrTiO6", "space_group": "R3m", "property": "a dopant's or impurity's charge states, levels and formation energy", "of": {"defect": "C on Ti's site"}, "series": ["Guests on Ti's site in Pb2ZrTiO6 (R3m)", "C on Ti's site in different crystals"], "results": {"r²SCAN": {"method": {"name": "r²SCAN supercell at one k-point, searched from several starting structures in PBEsol, corrected for its size, and set against HSE06's band edges", "program": "VASP 6.6.1 for the supercells and the alignment of the band edges, and our DFT code for the host's permittivities, gap in HSE06 and competing phases, with our own scripts for the search, the relaxations and the size correction", "known_error": "As it's run here, against 16 measured levels of s and p elements on a site (12 in Si or Ge), this method was 0.09 eV off on average, or 7% of the gap (34% at worst), where guessing mid-gap is 31% off. That passed our mark. It gave no value for 2 more. The tests of the method as it's run here weren't blind: the calculation, and our rules for which values count, were refined after results on those cases had been seen, though nothing was fitted to them. Formation energies were checked only for 8 interstitial 3d metals in Si, and were 0.43 eV (16%) from measured ones on average, and mostly too low.", "formation_energies": "They are VASP's, and aren't shifted to our DFT code's, since no repeat in that code gave one. Only one of the host's elements is set by our DFT code's formation energy of the host. VASP's PAW files here are lighter, and on 247 binary compounds such files' formation energies differed from our DFT code's by 2% on average, but by up to 0.6 eV an ion in oxides."}, "values": {"stable_charges": null, "transition_levels": null, "formation_energy_with_fermi_level_at_valence_band_top_eV": null, "formation_energy_with_fermi_level_in_mid_gap_eV": null}}, "HSE06": {"method": {"name": "HSE06 supercell at one k-point, with the atoms relaxed from where r²SCAN left them after a search in PBEsol, and also from where the other hybrid did, and corrected for its size", "program": "Our DFT code, after the semilocal runs in VASP 6.6.1, with our own scripts for the search, the relaxations and the size correction", "known_error": "As it's run here, against 18 measured levels of s and p elements on a site (13 in Si or Ge), this method was 0.08 eV off on average, or 9% of the gap (36% at worst), and mostly too high, where guessing mid-gap is 32% off. That passed our mark. The tests of the method as it's run here weren't blind: the calculation, and our rules for which values count, were refined after results on those cases had been seen, though nothing was fitted to them."}, "values": {"stable_charges": null, "transition_levels": null}}, "DD-RSH-CAM": {"method": {"name": "DD-RSH-CAM supercell at one k-point, with the atoms relaxed from where r²SCAN left them after a search in PBEsol, and also from where the other hybrid did, and corrected for its size", "program": "Our DFT code, after the semilocal runs in VASP 6.6.1, with our own scripts for the search, the relaxations and the size correction", "known_error": "As it's run here, against 16 measured levels of s and p elements on a site (13 in Si or Ge), this method was 0.10 eV off on average, or 10% of the gap (42% at worst), and mostly too high, where guessing mid-gap is 31% off. That passed our mark. It gave no value for 2 more. The tests of the method as it's run here weren't blind: the calculation, and our rules for which values count, were refined after results on those cases had been seen, though nothing was fitted to them."}, "values": {"stable_charges": null, "transition_levels": null}}}, "explaining_quantities": {"about": "These are for the first supercell, and the charges that came out stable, except those whose energy is only an estimate. Each functional relaxes from the last one's structure, and stops once it's predicted to gain under 8 meV more (16 in r²SCAN, after its first step), so distances may be a few hundredths of an Å off its own minimum, or still the last one's. One k-point can split bonds that should be equal, by as much as 6% for a soft centre in a narrow gap, and so a splitting of that size doesn't show a real distortion. A guest's move off its site may be false too. Orbitals are Kohn–Sham ones at the supercell's one k-point, which misses the band edges, and count from that functional's own valence-band top with no correction for the cell's charge, so they aren't transition levels. The nearest atoms needn't all be bonded.", "host_band_edges_on_r²SCAN's_structure_with_the_mean_potentials_aligned": {"r²SCAN": {"valence_band_top_eV": 0.0, "conduction_band_bottom_eV": 2.99}, "HSE06": {"valence_band_top_eV": -0.43, "conduction_band_bottom_eV": 3.45}}, "r²SCAN": {"moments_and_shares": "within VASP's atomic spheres", "nearest_atoms_of_the_replaced_atom_Å": {"O": [1.9, 1.9, 1.9, 2.06, 2.07, 2.07]}, "by_charge": {"+2": {"is_settled": false, "nearest_atoms_Å": {"O": [1.28, 1.3, 1.31, 2.92, 3.01], "Pb": [2.83]}, "guest_off_its_site_Å": 1.16, "largest_move_of_a_host_atom_Å": 1.06, "the_cell's_moment_μB": 0, "highest_filled_orbital": {"eV": -0.17, "percent_on_the_guest": 0}, "lowest_empty_orbital": {"eV": 1.41, "percent_on_the_guest": 0}}, "0": {"is_settled": false, "nearest_atoms_Å": {"O": [1.29, 1.3, 1.3, 2.98, 2.98], "Pb": [2.91]}, "guest_off_its_site_Å": 1.04, "largest_move_of_a_host_atom_Å": 0.46, "the_cell's_moment_μB": 0, "highest_filled_orbital": {"eV": -0.16, "percent_on_the_guest": 0}, "lowest_empty_orbital": {"eV": 3.15, "percent_on_the_guest": 0}}, "-2": {"is_settled": false, "nearest_atoms_Å": {"O": [1.4, 1.41, 1.42], "Pb": [2.32, 3.25, 3.28]}, "guest_off_its_site_Å": 1.49, "largest_move_of_a_host_atom_Å": 0.67, "the_cell's_moment_μB": 0, "highest_filled_orbital": {"eV": 1.63, "percent_on_the_guest": 17}, "lowest_empty_orbital": {"eV": 3.16, "percent_on_the_guest": 0}}}}, "HSE06": {"moments_and_shares": "Hirshfeld's and Voronoi's, in our DFT code", "nearest_atoms_of_the_replaced_atom_Å": {"O": [1.88, 1.88, 1.89, 2.09, 2.09, 2.09]}, "by_charge": {"+2": {"is_settled": false, "nearest_atoms_Å": {"O": [1.26, 1.28, 1.31, 2.94, 3.05], "Pb": [2.82]}, "guest_off_its_site_Å": 1.19, "largest_move_of_a_host_atom_Å": 1.1, "the_cell's_moment_μB": 0, "highest_filled_orbital": {"eV": -0.23, "percent_on_the_guest": 0}, "lowest_empty_orbital": {"eV": 2.41, "percent_on_the_guest": 0}}, "0": {"is_settled": false, "nearest_atoms_Å": {"O": [1.28, 1.29, 1.29, 3.05, 3.07], "Pb": [2.91]}, "guest_off_its_site_Å": 1.06, "largest_move_of_a_host_atom_Å": 0.5, "the_cell's_moment_μB": 0, "highest_filled_orbital": {"eV": -0.14, "percent_on_the_guest": 0}, "lowest_empty_orbital": {"eV": 4.12, "percent_on_the_guest": 0}}, "-2": {"is_settled": false, "nearest_atoms_Å": {"O": [1.39, 1.4, 1.42], "Pb": [2.31, 3.25, 3.29]}, "guest_off_its_site_Å": 1.46, "largest_move_of_a_host_atom_Å": 0.7, "the_cell's_moment_μB": 0, "highest_filled_orbital": {"eV": 1.67, "percent_on_the_guest": 23}, "lowest_empty_orbital": {"eV": 4.1, "percent_on_the_guest": 0}}}}, "DD-RSH-CAM": {"moments_and_shares": "Hirshfeld's and Voronoi's, in our DFT code", "nearest_atoms_of_the_replaced_atom_Å": {"O": [1.88, 1.88, 1.88, 2.09, 2.09, 2.1]}, "by_charge": {"+2": {"is_settled": false, "nearest_atoms_Å": {"O": [1.25, 1.28, 1.3, 2.97], "Pb": [2.83, 3.1]}, "guest_off_its_site_Å": 1.21, "largest_move_of_a_host_atom_Å": 1.11, "the_cell's_moment_μB": 0, "highest_filled_orbital": {"eV": -0.26, "percent_on_the_guest": 0}, "lowest_empty_orbital": {"eV": 3.02, "percent_on_the_guest": 0}}, "0": {"is_settled": false, "nearest_atoms_Å": {"O": [1.27, 1.28, 1.28, 3.08, 3.09], "Pb": [2.93]}, "guest_off_its_site_Å": 1.05, "largest_move_of_a_host_atom_Å": 0.56, "the_cell's_moment_μB": 0, "highest_filled_orbital": {"eV": -0.14, "percent_on_the_guest": 0}, "lowest_empty_orbital": {"eV": 4.77, "percent_on_the_guest": 0}}, "-2": {"is_settled": false, "nearest_atoms_Å": {"O": [1.39, 1.4], "Pb": [2.31, 3.26, 3.29]}, "guest_off_its_site_Å": 1.45, "largest_move_of_a_host_atom_Å": 0.75, "the_cell's_moment_μB": 0, "highest_filled_orbital": {"eV": 1.84, "percent_on_the_guest": 24}, "lowest_empty_orbital": {"eV": 4.75, "percent_on_the_guest": 0}}}}}, "structure": {"host": {"relaxed_in": "r²SCAN", "relaxed_by": "our DFT code", "cell": {"a": 5.734, "c": 14.243}, "sites": [["Pb", "3a", 0, 0, 0], ["Pb", "3a", 0, 0, 0.4975], ["Zr", "3a", 0, 0, 0.7297], ["Ti", "3a", 0, 0, 0.2297], ["O", "9b", 0.1667, 0.8333, 0.2936], ["O", "9b", 0.1768, 0.8232, 0.7988]], "starting_structure": "a calculated one from the Materials Project"}, "defect_in_r²SCAN": {"supercell_vectors_Å": [[5.734, -6.621, -4.748], [-2.867, 8.276, -4.748], [5.734, 6.621, 4.748]], "the_16_nearest_atoms_from_the_guest_by_charge_Å": {"+2, not settled": [["O", 1.09, 0.27, 0.6], ["O", -1.15, 0.04, 0.61], ["O", 0.02, -0.43, -1.24], ["Pb", 0.29, -2.52, 1.26], ["O", -1.57, 1.84, -1.64], ["O", -0.26, 2.81, 1.04], ["Pb", -2.85, -0.6, -1.25], ["Pb", 3.02, -0.46, -1.22], ["O", 1.06, 2.69, -1.73], ["Zr", 0.0, -2.19, -2.63], ["Zr", -2.77, -0.56, 2.18], ["Pb", 0.19, 1.26, 3.33], ["O", 2.74, -2.19, 0.82], ["O", 1.29, -1.23, 3.23], ["O", -1.69, -2.85, -1.63], ["Pb", -0.58, 3.62, -0.87]], "0, not settled": [["O", 0.01, 1.29, 0.04], ["O", -1.12, -0.65, 0.05], ["O", 1.12, -0.66, 0.03], ["Pb", -0.04, 0.06, 2.91], ["O", 0.01, -1.63, -2.49], ["O", 1.43, 0.85, -2.47], ["O", -1.44, 0.84, -2.49], ["Pb", -0.01, -3.32, 0.43], ["Pb", 2.89, 1.65, 0.43], ["Pb", -2.9, 1.71, 0.43], ["Pb", -2.5, -1.36, -2.04], ["Pb", 0.0, 2.89, -2.05], ["Pb", 2.52, -1.45, -2.05], ["Zr", 2.9, -1.69, 1.39], ["Zr", -2.92, -1.65, 1.42], ["Zr", -0.01, 3.4, 1.4]], "-2, not settled": [["O", 0.02, 1.35, -0.37], ["O", 1.17, -0.69, -0.37], ["O", -1.18, -0.67, -0.42], ["Pb", -0.1, -0.11, 2.31], ["Pb", -2.79, 1.66, 0.01], ["Pb", 0.02, -3.28, 0.01], ["Pb", 2.89, 1.6, -0.02], ["O", -1.28, -2.42, 1.97], ["O", -2.76, 0.07, 1.96], ["O", -1.46, 2.36, 1.98], ["O", 2.85, 0.09, 1.92], ["O", 1.46, 0.83, -3.0], ["Zr", 0.0, 3.31, 0.96], ["Zr", -2.86, -1.67, 0.93], ["Zr", 2.86, -1.69, 0.94], ["O", 1.53, 2.42, 1.95]]}}}, "notes": {"on all the methods": ["Charges from +2 to −2 were calculated, in a supercell of 60 atoms whose images lie 10.0 Å apart. There, at one mean-value k-point, away from Γ, VASP relaxed 26 defect structures with PBEsol, and then, with r²SCAN, the best at each charge that the defect held. A relaxation stops, often at its first step in the second functional, once it is predicted to gain under 4 meV more in the first or 8 meV in the second (16 after its first step), and that gain is counted. One that runs out of steps may have up to 50 meV left. The size correction (after Kumagai and Oba) uses a static permittivity of 30 to 177 by axis.", "At a charge of +2 at least one starting structure didn't settle, or moved atoms too far out for this cell, and is left out. No sure result came of the search for a distortion that traps a hole at a charge of 0, so a lower state at a charge of +1 may have been missed.", "An electron that might trap itself beside it wasn't sought.", "This C has no valence electron left to give once the defect's charge is 0, so at +2 the further holes are on the host's atoms.", "Only the nearest neighbours are listed, so longer bonds may be left out.", "Every value leaves out spin–orbit coupling, which in r²SCAN narrows the host's gap by 0.03 eV (1%).", "The host was relaxed with its symmetry kept. On a coarser k-mesh that both codes took, VASP's gap with the supercell's PAW files differs from our DFT code's in HSE06 by −0.056 eV (−1.4%), and in DD-RSH-CAM by +0.013 eV (+0.3%). The conduction-band bottom is set by our DFT code's gap, so depths below it from VASP's cells would change by as much against VASP's own.", "DD-RSH-CAM's share of exact exchange comes from the electronic permittivity in r²SCAN, and wasn't made self-consistent. Fitted to the screening in the random-phase approximation on r²SCAN's bands, its inverse range is 1.40 Å⁻¹.", "The search can miss a lower structure. In the quickest 59 settled defects of a random sample, twelve further random starting structures at each charge that they held lowered the least energy at some Fermi level by over 0.1 eV in 8, in r²SCAN's first supercell, and by up to 1.3 eV (26% of that gap). This record's search had no such random structures.", "To scale any error here, 0.1 eV is 2.6% of this crystal's gap in HSE06. The tests and other runs of ours that the methods' notes cite mostly used earlier builds of the programs."], "on r²SCAN": ["The band edges are HSE06's, by our DFT code, 3.9 eV apart, with the top placed by VASP. Aligned by the mean electrostatic potential, HSE06's valence-band top lies 0.43 eV below r²SCAN's, and its conduction-band bottom 0.46 eV above r²SCAN's, whose gap is 2.99 eV with the supercell's settings. Unless it is said below, a deep level stays put while those edges move, so its depth changes by that edge's shift.", "The defect's levels aren't settled, since no sure result came of the search for a distortion that traps a hole at the neutral defect.", "What follows is what came out all the same, and none of it is settled. As the Fermi level rises through the gap, the defect's charge goes from +2 to 0, then −2. (+2/0) lies 0.64 eV above the valence-band top and 3.24 eV below the conduction-band bottom. It takes more than one electron at once (negative U), and there the charge +1 lies 0.20 eV higher. (0/−2) lies 3.32 eV above the valence-band top and 0.55 eV below the conduction-band bottom. It takes more than one electron at once (negative U), and there the charge −1 lies 0.38 eV higher.", "At a charge of 0, it has 3 O at 1.30 Å, where Ti had 6 O at 1.89 to 2.09 Å (of which 3 O are now 2.99 Å away), and lies 1.0 Å off the site. At a charge of +2, it has 3 O at 1.28 to 1.31 Å, where Ti had 6 O at 1.89 to 2.09 Å (of which 3 O are now 2.92 to 3.37 Å away), and lies 1.2 Å off the site, and one Pb atom has moved 1.1 Å towards the defect's site. At a charge of −2, it has 3 O at 1.41 Å, where Ti had 6 O at 1.89 to 2.09 Å (of which 3 O are now 3.44 to 3.48 Å away), and lies 1.5 Å off the site.", "These energies put the crystal 31 meV per atom above its competing phases of other formulas, so it is taken as level with them, which narrows the chemical potentials' range or fixes them.", "At a charge of −2 the defect can capture a hole from the valence-band top, which frees 2.94 eV. Its luminescence isn't settled, since its levels aren't, so these numbers are only for information. The atoms then move, by 7.4 amu^½ Å in mass-weighted distance, and give 1.22 eV to phonons, so the emission peaks at 1.72 eV. Of that relaxation, 0.30 eV is the correction for the cell's size, mostly for the ions' polarisation beyond it. The motion and its forces are only those within the cell. By the forces that set off that motion, the phonons' mean energy is 77 meV, and so the Huang–Rhys factor is 16. That makes the band 0.72 eV wide at half its height in the cold, and 0.76 eV at 300 K. The two states' parabolas cross 0.61 eV up, which is the classical barrier to capture without light. Any error in HSE06's gap passes into these energies. This capture is at the level (−1/−2), 2.94 eV above the valence-band top and 0.93 eV below the conduction-band bottom. That isn't among the levels above, since the state at a charge of −1 misses being stable by 0.38 eV where it comes nearest. In that state, with one unpaired electron and 41% of the atoms' spin on one C and one Pb, it has 3 O at 1.34 Å, where Ti had 6 O at 1.89 to 2.09 Å (of which 3 O are now 3.17 to 3.21 Å away), and lies 1.2 Å off the site.", "These further numbers aren't settled. At a charge of +1 the search for a trapped hole found one that is bound by 0.71 eV, but without the hole that structure relaxes in PBEsol to 0.13 eV below the counted one at 0. The distortion that traps the hole costs 0.72 eV, so that its light would peak at 2.44 eV.", "The chemical potentials rest on energies at 0 K in r²SCAN, by our DFT code, of the elements, the host and any competing phases, each relaxed within its symmetry and searched for lower magnetic states in small cells. Those phases were picked from lists of known and predicted crystals by earlier calculations and learned potentials' estimates, so one may have been missed. Unmeasured cells that seem to be only the host with a little of the guest weren't counted.", "The formation energy depends only on the difference between the two chemical potentials, and other pairs may give the same."], "on HSE06": ["The defect's levels aren't settled, since no sure result came of the search for a distortion that traps a hole at the neutral defect. What follows is what came out all the same, and none of it is settled.", "Our DFT code then relaxed the perfect cell and six of the defect's structures in HSE06, on the same lattice. The perfect cell's atoms moved by up to 0.04 Å, which gained 0.07 eV, and the defect's structures were given the same moves beforehand. The valence-band top and the gap of 3.92 eV are HSE06's by our DFT code for the crystal's own cell, whose atoms were relaxed likewise, but on a k-mesh and with its symmetry kept. That widened the gap by 0.04 eV.", "At each structure's end our DFT code searched for a lower electronic state, with the net spin free. The atoms were held in that search, so it can miss a state that is lower only once they have moved. For the states that count it found none more than 0.03 eV lower.", "At a charge of 0 the defect was also relaxed from the structure and spin that it has in DD-RSH-CAM, which gave the state that counts, whose gain on relaxing is from there.", "As the Fermi level rises through the gap, the defect's charge goes from +2 to 0, then −2. (+2/0) lies 0.62 eV above the valence-band top and 3.29 eV below the conduction-band bottom. It takes more than one electron at once (negative U), and there the charge +1 lies 0.32 eV higher. (0/−2) lies 3.45 eV above the valence-band top and 0.47 eV below the conduction-band bottom. It takes more than one electron at once (negative U), and there the charge −1 lies 0.55 eV higher.", "Counting from the valence-band top, the study from r²SCAN's energies, in HSE06's gap of 3.88 eV on r²SCAN's structure, has (+2/0) at 0.64 eV; (0/−2) at 3.32 eV.", "At a charge of 0, it has 3 O at 1.29 Å, where Ti had 6 O at 1.87 to 2.11 Å (of which 3 O are now 3.05 to 3.07 Å away), and lies 1.1 Å off the site. At a charge of +2, it has 3 O at 1.26 to 1.31 Å, where Ti had 6 O at 1.87 to 2.11 Å (of which 3 O are now 2.94 to 3.45 Å away), and lies 1.2 Å off the site, and one Pb atom has moved 1.1 Å towards the defect's site. At a charge of −2, it has 3 O at 1.41 Å, where Ti had 6 O at 1.87 to 2.11 Å (of which 3 O are now 3.47 to 3.51 Å away), and lies 1.5 Å off the site.", "The defect's own relaxation in HSE06 gained 0.13 eV at +2, 0.11 eV at +1, 0.05 eV at 0, 0.06 eV at −1 and 0.07 eV at −2.", "At a charge of +2 the defect can capture an electron from the conduction-band bottom, which frees 2.97 eV. Its luminescence isn't settled, since its levels aren't, so these numbers are only for information. The atoms then move, by 8.1 amu^½ Å in mass-weighted distance, and give 1.57 eV to phonons, so the emission peaks at 1.41 eV. Of that relaxation, 0.29 eV is the correction for the cell's size, mostly for the ions' polarisation beyond it. The motion and its forces are only those within the cell. By the forces that set off that motion, the phonons' mean energy is 53 meV, and so the Huang–Rhys factor is 30. That makes the band 0.68 eV wide at half its height in the cold, and 0.77 eV at 300 K. The two states' parabolas cross 0.32 eV up, which is the classical barrier to capture without light. Any error in HSE06's gap passes into these energies. This capture is at the level (+2/+1), 0.95 eV above the valence-band top and 2.97 eV below the conduction-band bottom. That isn't among the levels above, since the state at a charge of +1 misses being stable by 0.32 eV where it comes nearest. In that state, with one unpaired electron and 83% of the atoms' spin on one Pb and three O, it has 3 O at 1.26 to 1.31 Å, where Ti had 6 O at 1.87 to 2.11 Å (of which 3 O are now 2.94 to 3.15 Å away), and lies 1.2 Å off the site, and one Pb atom has moved 0.9 Å towards the defect's site."], "on DD-RSH-CAM": ["The defect's levels aren't settled, since no sure result came of the search for a distortion that traps a hole at the neutral defect. What follows is what came out all the same, and none of it is settled.", "Our DFT code then relaxed the perfect cell and six of the defect's structures in DD-RSH-CAM, on the same lattice. The perfect cell's atoms moved by up to 0.06 Å, which gained 0.17 eV, and the defect's structures were given the same moves beforehand. The valence-band top and the gap of 4.42 eV are DD-RSH-CAM's by our DFT code for the crystal's own cell, whose atoms were relaxed likewise, but on a k-mesh and with its symmetry kept. That widened the gap by 0.05 eV. DD-RSH-CAM's share of exact exchange falls from 100% at short range to 16% at long range, which is the inverse of the crystal's electronic permittivity, and is half way between at 0.3 Å. Where a band edge is made of d levels whose shell isn't full, DD-RSH-CAM's gap can be far too wide: by 1 to 3 eV in the monoxides from MnO to NiO (Liu et al., 2020, J. Phys.: Condens. Matter 32, 015502). In our tests it is 0.7 eV too wide in TiO₂, whose shell is empty, and in LiCoO₂, whose cobalt has no moment, it is 6.5 eV where HSE06 gives 4.2.", "At each structure's end our DFT code searched for a lower electronic state, with the net spin free. The atoms were held in that search, so it can miss a state that is lower only once they have moved. For the states that count it found none more than 0.03 eV lower.", "At a charge of 0 the defect was also relaxed from the structure and spin that it has in HSE06, which gave no clearly lower state that it holds tightly.", "As the Fermi level rises through the gap, the defect's charge goes from +2 to 0, then −2. (+2/0) lies 0.90 eV above the valence-band top and 3.51 eV below the conduction-band bottom. It takes more than one electron at once (negative U), and there the charge +1 lies 0.30 eV higher. (0/−2) lies 3.84 eV above the valence-band top and 0.58 eV below the conduction-band bottom. It takes more than one electron at once (negative U), and there the charge −1 lies 0.56 eV higher.", "Counting from the valence-band top, the study from r²SCAN's energies, in HSE06's gap of 3.9 eV, has (+2/0) at 0.64 eV; (0/−2) at 3.32 eV. That puts (+2/0) 3.24 eV and (0/−2) 0.55 eV below HSE06's conduction-band bottom.", "At a charge of 0, it has 3 O at 1.28 Å, where Ti had 6 O at 1.86 to 2.11 Å (of which 3 O are now 3.09 Å away), and lies 1.0 Å off the site. At a charge of +2, it has 3 O at 1.25 to 1.30 Å, where Ti had 6 O at 1.86 to 2.11 Å (of which 3 O are now 2.97 to 3.50 Å away), and lies 1.2 Å off the site, and one Pb atom has moved 1.1 Å towards the defect's site. At a charge of −2, it has 3 O at 1.39 Å, where Ti had 6 O at 1.86 to 2.11 Å (of which 3 O are now 3.50 to 3.53 Å away), and lies 1.4 Å off the site, and 3 Pb atoms have moved 0.7 Å towards the defect's site.", "The defect's own relaxation in DD-RSH-CAM gained 0.33 eV at +2, 0.27 eV at +1, 0.32 eV at 0, 0.15 eV at −1 and 0.19 eV at −2.", "At a charge of +2 the defect can capture an electron from the conduction-band bottom, which frees 3.22 eV. Its luminescence isn't settled, since its levels aren't, so these numbers are only for information. The atoms then move, by 8.5 amu^½ Å in mass-weighted distance, and give 1.72 eV to phonons, so the emission peaks at 1.50 eV. Of that relaxation, 0.30 eV is the correction for the cell's size, mostly for the ions' polarisation beyond it. The motion and its forces are only those within the cell. By the forces that set off that motion, the phonons' mean energy is 54 meV, and so the Huang–Rhys factor is 32. That makes the band 0.72 eV wide at half its height in the cold, and 0.81 eV at 300 K. The two states' parabolas cross 0.33 eV up, which is the classical barrier to capture without light. Any error in DD-RSH-CAM's gap passes into these energies. This capture is at the level (+2/+1), 1.20 eV above the valence-band top and 3.22 eV below the conduction-band bottom. That isn't among the levels above, since the state at a charge of +1 misses being stable by 0.30 eV where it comes nearest. In that state, with one unpaired electron and 87% of the atoms' spin on one Pb and three O, it has 3 O at 1.25 to 1.30 Å, where Ti had 6 O at 1.86 to 2.11 Å (of which 3 O are now 2.97 to 3.19 Å away), and lies 1.2 Å off the site, and one Pb atom has moved 0.9 Å towards the defect's site."]}, "run_times": ["HSE06 single point, with a search for lower states, in our DFT code, 2 runs (60 atoms): 306 to 398 s each on 8 vCPUs (AMD EPYC, Intel Xeon).", "HSE06 relaxation, with a search for lower states, in our DFT code, 7 runs (60 atoms): 254 to 972 s each on 8 vCPUs (AMD EPYC, Intel Xeon).", "HSE06 band edges of the host in our DFT code (10 atoms): 26 s on 16 vCPUs (AMD EPYC).", "HSE06 relaxation of the host's own cell in our DFT code (10 atoms): 149 s on 8 vCPUs (Intel Xeon).", "HSE06 band edges of the host in our DFT code (10 atoms): 80 s on 8 vCPUs (Intel Xeon).", "DD-RSH-CAM single point, with a search for lower states, in our DFT code, 2 runs (60 atoms): 421 to 524 s each on 8 vCPUs (AMD EPYC).", "DD-RSH-CAM relaxation, with a search for lower states, in our DFT code, 8 runs (60 atoms): 706 to 4,538 s each on 8 vCPUs (Intel Xeon).", "DD-RSH-CAM band edges of the host in our DFT code (10 atoms): 46 s on 16 vCPUs (AMD EPYC).", "DD-RSH-CAM relaxation of the host's own cell in our DFT code (10 atoms): 126 s on 8 vCPUs (AMD EPYC).", "DD-RSH-CAM band edges of the host in our DFT code (10 atoms): 94 s on 8 vCPUs (AMD EPYC)."]}